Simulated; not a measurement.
{"formula": "HfCuBi", "space_group": "I4/mmm", "property": "relaxed structure and formation energy", "method": {"name": "r²SCAN+rVV10", "program": "our DFT code", "known_error": "On layered crystals in our tests, it missed measured formation enthalpies by 0.08 eV per atom and volumes by 1.9% on average. Its competing phases and elements may have used any of our builds. Put on one zero, their energies agreed within 0.13 meV per atom in nine of ten, but about one magnetic run in fifty ended in another state."}, "notes": ["A learned potential took the relaxation's first steps, and DFT finished it. No distortion of lower symmetry was looked for, except any that an order of spins or orbitals brings, so the crystal may be unstable against one.", "The values with spin–orbit coupling rest on a further run, with no atom moved. All the others leave it out. In our tests on six compounds, our DFT code and VASP differed by 0.01 eV per atom on average in the coupling's effect on the formation energy.", "The hull is built from a list of measured and predicted phases of these elements, in the same method. Most of those were relaxed by a learned potential and then loosely by DFT, which in a few left the potential's cell as it was.", "In our tests the cohesive energies of 22 transition metals missed by 0.4 eV per atom on average, and a compound carries its elements' errors in proportion.", "Without spin–orbit coupling, which lowers free atoms of Tl, Pb, Bi and Po, the cohesive energy is too high.", "The states at the Fermi level are averaged over about 0.1 eV.", "The formation energy is relative to hcp Hf, fcc Cu and rhombohedral Bi.", "Our list of phases has no other structure of this formula, so none was compared."], "structure": {"cell": {"a": 3.162, "c": 26.628}, "sites": [["Hf", "4e", 0, 0, 0.1668], ["Cu", "4e", 0, 0, 0.2723], ["Bi", "4e", 0, 0, 0.4213]], "relaxed_in": "r²SCAN+rVV10", "before_relaxation": {"source": "a calculated one from the Alexandria database", "space_group": "I4/mmm", "cell": {"a": 3.2, "c": 27.778}, "sites": [["Hf", "4e", 0, 0, 0.169], ["Cu", "4e", 0, 0, 0.2721], ["Bi", "4e", 0, 0, 0.4159]]}}, "values": {"formation_energy_eV_per_atom": -0.11, "energy_above_hull_meV_per_atom": 106, "cohesive_energy_eV_per_atom": 4.57, "band_gap_eV": 0.0, "states_at_fermi_level_per_eV_per_atom": 0.41, "unenhanced_sommerfeld_coefficient_mJ_per_K2_per_mol_of_atoms": 0.97, "density_g_per_cm3": 11.25, "volume_Å3_per_atom": 22.19, "magnetic_order": "none", "formation_energy_with_spin_orbit_eV_per_atom": -0.093, "band_gap_with_spin_orbit_eV": 0.0, "states_at_fermi_level_with_spin_orbit_per_eV_per_atom": 0.43, "dimensions_of_bonding": 2, "is_polar": false, "nearest_neighbours_Å": {"Cu–Cu": 2.53, "Hf–Cu": 2.76, "Bi–Bi": 3.16}, "neighbours": {"Hf": "5 Cu (4 at 2.76 and 1 at 2.81 Å), 4 Hf at 3.16 Å and 4 Bi at 3.24 Å", "Cu": "4 Cu at 2.53 Å and 5 Hf (4 at 2.76 and 1 at 2.81 Å)", "Bi": "4 Bi at 3.16 Å and 4 Hf at 3.24 Å"}, "shortest_distances_of_other_pairs_Å": {"Cu–Bi": 3.97}, "lowest_mixture_of_other_formulas": [{"formula": "Hf2Cu7", "space_group": "C2/m", "share_of_atoms": 0.429, "formation_energy_eV_per_atom": -0.173, "structure_is_by_analogy": true}, {"formula": "Hf8Bi9", "space_group": "P4/nmm", "share_of_atoms": 0.347, "formation_energy_eV_per_atom": -0.273, "structure_is_by_analogy": true}, {"formula": "HfBi2", "space_group": "I4/mcm", "share_of_atoms": 0.225, "formation_energy_eV_per_atom": -0.211, "structure_is_from": "Alexandria"}], "energy_above_that_mixture_meV_per_atom": 106}, "notes_on_the_results": {"notes": ["The strongest bonds, judged by their lengths, form layers, and the shortest contact between those is Bi–Bi at 4.19 Å.", "No lower state came from starting with parallel or opposed spins."]}, "run_times": {"relaxation_and_ground_state": ["The learned potential PET-MAD, first guess at the structure, which DFT may not use (6 atoms): 9 s on 4 vCPUs (Intel Xeon).", "Our DFT code, r²SCAN+rVV10 single point, 8 runs: from 5 s (6 atoms, 256 k-points, light settings) to 25 s (12 atoms, 128 k-points, spin-polarised, light settings) on 4 vCPUs (AMD EPYC), summing to 98 s.", "Our DFT code, r²SCAN+rVV10 single point, 3 runs (12 atoms, spin-polarised, light settings): from 11 s (128 k-points) to 19 s (196 k-points) on 16 vCPUs (AMD EPYC), summing to 45 s.", "Our DFT code, r²SCAN+rVV10 relaxation (6 atoms, 256 k-points, 6 steps): 16 s on 4 vCPUs (AMD EPYC).", "Our DFT code, r²SCAN+rVV10 relaxation (6 atoms, 648 k-points, 5 steps): 10 s on 16 vCPUs (AMD EPYC).", "Our DFT code, r²SCAN+rVV10 single point with band energies (6 atoms, 324 k-points, bands at 198 k-points): 9 s on 16 vCPUs (AMD EPYC).", "Our DFT code, r²SCAN+rVV10 single point with density of states (6 atoms, 243 k-points, 1,944-point k-mesh for the density of states): 21 s on 4 vCPUs (AMD EPYC).", "Our DFT code, r²SCAN+rVV10+SOC single point with density of states (6 atoms, 243 k-points, 1,944-point k-mesh for the density of states): 21 s on 16 vCPUs (AMD EPYC).", "Together these used 32 vCPU-minutes."]}}